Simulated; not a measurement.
{"formula": "Mg2Rh4AlSn", "space_group": "P4/mmm", "property": "relaxed structure and formation energy", "method": {"name": "r²SCAN", "program": "dft", "known_error": "On alloys and other crystals with few anions or none in our tests, it missed measured formation enthalpies by 0.05 eV per atom and volumes by 1.5% on average. Its competing phases and elements may have used any of our builds. Put on one zero, their energies agreed within 0.13 meV per atom in nine of ten, but about one magnetic run in fifty ended in another state."}, "notes": ["A learned potential took the relaxation's first steps, and DFT finished it. No distortion of lower symmetry was looked for, except any that an order of spins or orbitals brings, so the crystal may be unstable against one.", "The values with spin–orbit coupling rest on a further run, with no atom moved. All the others leave it out.", "The hull is built from a list of measured and predicted phases of these elements, in the same method. Most of those were relaxed by a learned potential and then loosely by DFT, which in a few left the potential's cell as it was.", "In our tests the cohesive energies of 22 transition metals missed by 0.4 eV per atom on average, and a compound carries its elements' errors in proportion.", "The states at the Fermi level are averaged over about 0.1 eV.", "A label such as Mg1 counts that element's sites, in the structure's order.", "The formation energy is relative to hcp Mg, fcc Rh, fcc Al and grey Sn.", "Our list of phases has no other structure of this formula, so none was compared.", "r²SCAN puts grey tin, the reference for Sn, about 0.1 eV per atom too far below white tin, the metal (against the real difference in Mehl et al., arXiv:2010.07168). So a metal's formation energy can be about 0.1 eV too high for each Sn atom, as our fit to measured intermetallics also finds, with a wide scatter. That changes its energy above the hull only where elemental Sn is a competing phase."], "values": {"formation_energy_eV_per_atom": -0.793, "energy_above_hull_meV_per_atom": 4, "cohesive_energy_eV_per_atom": 4.8, "band_gap_eV": 0.0, "states_at_fermi_level_per_eV_per_atom": 0.19, "unenhanced_sommerfeld_coefficient_mJ_per_K2_per_mol_of_atoms": 0.45, "density_g_per_cm3": 8.59, "volume_Å3_per_atom": 14.64, "magnetic_order": "none", "formation_energy_with_spin_orbit_eV_per_atom": -0.789, "band_gap_with_spin_orbit_eV": 0.0, "states_at_fermi_level_with_spin_orbit_per_eV_per_atom": 0.19, "dimensions_of_bonding": 3, "is_polar": false, "nearest_neighbours_Å": {"Mg–Rh": 2.64, "Rh–Al": 2.64, "Rh–Sn": 2.7}, "neighbours": {"Mg1": "8 Rh at 2.70 Å, 4 Sn at 3.08 Å and 2 Al at 3.09 Å", "Mg2": "8 Rh at 2.64 Å, 4 Al at 3.08 Å and 2 Sn at 3.09 Å", "Rh": "4 Mg (2 at 2.64 and 2 at 2.70 Å), 2 Al at 2.64 Å, 2 Sn at 2.70 Å and 5 Rh (1 at 2.98 and 4 at 3.08 Å)", "Al": "8 Rh at 2.64 Å and 6 Mg (4 at 3.08 and 2 at 3.09 Å)", "Sn": "8 Rh at 2.70 Å and 6 Mg (4 at 3.08 and 2 at 3.09 Å)"}, "lowest_mixture_of_other_formulas": [{"formula": "Mg2Rh3Sn", "space_group": "P-3m1", "share_of_atoms": 0.5, "formation_energy_eV_per_atom": -0.664, "structure_is_from": "OQMD"}, {"formula": "MgRh4Al3", "space_group": "P4/mmm", "share_of_atoms": 0.333, "formation_energy_eV_per_atom": -1.063, "structure_is_from": "Alexandria"}, {"formula": "MgRh2Sn", "space_group": "Fm-3m", "share_of_atoms": 0.167, "formation_energy_eV_per_atom": -0.668, "structure_is_from": "the Materials Project"}], "energy_above_that_mixture_meV_per_atom": 4}, "structure": {"cell": {"a": 4.354, "c": 6.176}, "sites": [["Mg", "1a", 0, 0, 0], ["Mg", "1d", 0.5, 0.5, 0.5], ["Rh", "4i", 0, 0.5, 0.2585], ["Al", "1b", 0, 0, 0.5], ["Sn", "1c", 0.5, 0.5, 0]], "relaxed_in": "r²SCAN", "before_relaxation": {"source": "a guess, made by putting other elements into a known structure and scaling its cell", "space_group": "P4/mmm", "cell": {"a": 4.375, "c": 6.186}, "sites": [["Mg", "1a", 0, 0, 0], ["Mg", "1d", 0.5, 0.5, 0.5], ["Rh", "4i", 0, 0.5, 0.2468], ["Al", "1b", 0, 0, 0.5], ["Sn", "1c", 0.5, 0.5, 0]]}}, "notes_on_the_results": {"notes": ["No lower state came from starting with parallel spins."]}, "run_times": {"relaxation_and_ground_state": ["The learned potential PET-MAD, first guess at the structure, which DFT may not use (8 atoms): 9 s on 4 vCPUs (AMD EPYC).", "r²SCAN single point, 5 runs (8 atoms): from 6 s (256 k-points, light settings) to 13 s (720 k-points) on 4 vCPUs (AMD EPYC), summing to 50 s.", "r²SCAN relaxation (8 atoms, 360 k-points, 6 steps): 12 s on 4 vCPUs (AMD EPYC).", "r²SCAN single point with band energies (8 atoms, 392 k-points, bands at 186 k-points): 12 s on 4 vCPUs (AMD EPYC).", "r²SCAN single point with density of states (8 atoms, 245 k-points, 1,960-point k-mesh for the density of states): 11 s on 4 vCPUs (AMD EPYC).", "r²SCAN+SOC single point with density of states (8 atoms, 245 k-points, 1,960-point k-mesh for the density of states): 18 s on 16 vCPUs (AMD EPYC).", "Together these used 11 vCPU-minutes."]}}